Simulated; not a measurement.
{"formula": "Ni2Pt", "space_group": "I4_1/amd", "property": "magnetic ground state among collinear orders", "method": {"name": "r²SCAN", "program": "dft", "known_error": "On metals of V to Ni other than oxides and halides in our tests, it told rightly whether a magnet has a net moment or is an antiferromagnet in 82 of 96, made strong magnets' net moments 14% too large on average, and gave moments to 13 of 22 that have no magnetic order. Its competing phases and elements may have used any of our builds. Put on one zero, their energies agreed within 0.13 meV per atom in nine of ten, but about one magnetic run in fifty ended in another state."}, "notes": ["The moments are spins alone, and a site's is that within a sphere whose radius is about 0.4 of its atom's shortest bond.", "A label such as Ni1 counts that element's sites, in the structure's order.", "The values with spin–orbit coupling rest on a further run, with no atom moved and the spins started along c. All the others leave it out.", "Moments that are too large can reverse the polarisation's sign, as they do in iron.", "In our tests r²SCAN made most magnetic metals' net moments too large, a few by over half. A weak moment can be several times too large, and even a large one may not be real."], "caution": "Some of these results are doubtful; see the notes after them.", "structure": {"origin_choice": 2, "cell": {"a": 3.654, "c": 22.154}, "sites": [["Ni", "8e", 0, 0.25, 0.1251], ["Ni", "8e", 0, 0.25, 0.2939], ["Pt", "8e", 0, 0.25, 0.7945]], "relaxed_in": "r²SCAN", "starting_structure": "a calculated one from the Alexandria database"}, "values": {"magnetic_order": "ferromagnetic", "kind_of_order_is_decided_in_this_method": true, "net_moment_μB_per_formula_unit": 2.09, "magnetisation_T": 0.66, "site_moments_μB": {"Ni1": 0.96, "Ni2": 0.92, "Pt": 0.35}, "spin_polarisation_at_fermi_level_percent": -80, "with_spin_orbit": {"sizes_of_spin_moments_μB": {"Ni": 0.94, "Pt": 0.35}, "net_spin_moment_μB_per_formula_unit": 2.09}, "without_it_on_the_same_k_points": {"sizes_of_spin_moments_μB": {"Ni": 0.96, "Pt": 0.36}, "net_spin_moment_μB_per_formula_unit": 2.11}, "list_of_orders": [{"order": "parallel spins", "energy_meV_per_magnetic_atom": 0}, {"order": "spins opposed in none of the Ni1–Pt pairs at 2.55 Å, none of the Ni1–Ni2 pairs at 2.56 Å, all of the Ni2–Ni2 pairs at 2.67 Å and all of the Ni1–Ni2 pairs at 3.74 Å (0.2 μB on Pt)", "energy_meV_per_magnetic_atom": 43}, {"order": "spins opposed in half of the Ni1–Ni2 pairs at 2.56 Å, half of the Ni2–Ni2 pairs at 2.67 Å and none of the Ni1–Ni2 pairs at 3.74 Å (0.7 μB on Ni and no moment on Pt)", "energy_meV_per_magnetic_atom": 80}]}, "ground_state": {"method": "r²SCAN", "program": "dft", "energy_above_hull_meV_per_atom": 5}, "notes_on_the_results": {"notes": ["By their coarse meshes of k-points, the list's energies can be several meV off.", "The polarisation is averaged over about 0.1 eV, and is negative since it favours the minority spin.", "This is the lowest state found from 25 collinear starts. The list's distances and energies, per Ni, are from rougher runs with fewer k-points, on the structure relaxed from parallel spins. With the two compared states relaxed and with the full k-points, the best other state lies 40 meV per Ni higher. The list leaves out further states, from +82 up."]}}